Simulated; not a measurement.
{"formula": "La3Rh7Pd2", "space_group": "R-3m", "property": "electric field gradients and quadrupole couplings", "method": {"name": "r²SCAN", "program": "our DFT code", "known_error": "In our tests on 74 crystals, 83 quadrupole couplings of various elements lay typically 10% from the measured ones, and within 25% four times in five, though small ones can be far off."}, "notes": ["The gradients are for atoms at rest. Vzz is the tensor's principal value of largest size. A coupling is the size of eQVzz/h, for the isotope's tabulated quadrupole moment Q (Stone, IAEA, INDC(NDS)-0833, 2021). A site's number counts its element's sites in the structure's order.", "The gradient at Pd is what is left of large parts that cancel. In our repeats of gradients over 0.3 × 10²¹ V/m² that passed our other checks, our DFT code's and VASP's sizes differed by over a quarter at 3 of 36 sites of Pd and 12 of 55 of Pt."], "caution": "Some of these results are doubtful; see the notes after them.", "structure": {"cell": {"a": 5.337, "c": 26.634}, "sites": [["La", "3a", 0, 0, 0], ["La", "6c", 0, 0, 0.1386], ["Rh", "3b", 0, 0, 0.5], ["Rh", "18h", 0.1659, 0.8341, 0.2501], ["Pd", "6c", 0, 0, 0.333]], "relaxed_in": "r²SCAN", "starting_structure": "a calculated one from the Alexandria database"}, "values": {"sites": {"La1": {"Vzz_1e21_V_per_m2": 13.5, "asymmetry": 0.0, "Vzz_axis": "along c", "isotope": "139La", "quadrupole_coupling_size_MHz": 67.5, "highest_NQR_line_MHz": 14.5}, "La2": {"Vzz_1e21_V_per_m2": 0.16, "asymmetry": 0.0, "Vzz_axis": "along c", "isotope": "139La", "quadrupole_coupling_size_MHz": 0.813, "highest_NQR_line_MHz": 0.174}, "Rh1": {"Vzz_1e21_V_per_m2": -5.3, "asymmetry": 0.0}, "Rh2": {"Vzz_1e21_V_per_m2": -4.65, "asymmetry": 0.49}, "Pd": {"Vzz_1e21_V_per_m2": -5.82, "asymmetry": 0.0, "isotope": "105Pd", "quadrupole_coupling_size_MHz": 92.9, "highest_NQR_line_MHz": 27.9}}}, "ground_state": {"method": "r²SCAN", "program": "our DFT code", "energy_above_hull_meV_per_atom": 13, "magnetic_order": "none"}, "notes_on_the_results": {"notes": ["At La2, a coarser mesh of k-points changes the gradient by 7%.", "At Rh1, Rh2 and Pd, a coarser mesh of k-points may change the gradient by up to a quarter, or by 0.04 × 10²¹ V/m² where it is small."]}, "run_times": {"this_property": ["Our DFT code, r²SCAN single point with electric field gradients (12 atoms, 864 k-points): 14 s on 16 vCPUs (AMD EPYC).", "Our DFT code, r²SCAN single point with electric field gradients (12 atoms, 500 k-points): 28 s on 4 vCPUs (AMD EPYC).", "Together these used 5.6 vCPU-minutes."]}}